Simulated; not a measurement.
{"film": "amorphous In–Ga–Zn oxide (In:Ga:Zn = 2:3:1)", "defect": "one H in an oxygen vacancy", "method": "Plane-wave PAW DFT in VASP 6.6.1, with the potentials In_d, Ga_d_GW, Zn, O and H, at 450 eV, in a periodic amorphous cell of about 72 metal atoms, made self-consistent at the one k-point (¼, ¼, ¼). Each run begins with a rough one in PBEsol, which in a charged cell gives a BRMIX warning, as it starts from neutral atoms. Every run is a single point at a structure that r²SCAN relaxed in our DFT code, in a cell that a learned potential had quenched. A defect's structure is a minimum from a search about one site. It needn't be the lowest there, nor its charge the stable one. The cell has one defect for about 100 O, and a uniform background cancels any charge. Its O are matched to the perfect film's by the least movement, which also names any vacant site, and a distance from the defect is from the nearest of that site and its H. r²SCAN and LAK are meta-GGAs, and HSE06 is a screened hybrid. A quadrupole coupling, as NMR sees it, is C_Q = eQV_zz/h, where V_zz is the largest principal value in size of the electric field gradient at the nucleus, with the atoms at rest and no spin. η is that tensor's asymmetry, from 0 to 1, and near 1 the sign of C_Q means little. Q is 2.85783 for ²H, −25.58 for ¹⁷O, 772 for ¹¹⁵In, 107 for ⁷¹Ga and 122 for ⁶⁷Zn, in mb (Pyykkö, Mol. Phys. 116, 1328, 2018), the last good to 8%. The cores are frozen, so their polarisation is left out. The atoms described are any H, any hydroxyl's O, the nearest metal to any H on metal and, where electrons are trapped, the nearby metal or pair of metals whose spheres gain most s electrons in r²SCAN. Beside an H, those must also match the metals that hold the electrons in our DFT code. If that leaves no O or no metal, the most changed one is added, which is that within 4 Å whose 1s level the defect moves most, up or down. In, Ga and Zn count as bonded to O within 2.65, 2.35 and 2.5 Å, and to H within 2.45, 2.2 and 2.25, and H to O within 1.3.", "film's_making": "The film is modelled by 8 cubic, periodic and stoichiometric cells of 174 atoms, with no surface and no hydrogen of their own. A learned potential cooled each from a melt, at 10 K/ps from 1,900 to 700 K, at no pressure. r²SCAN relaxed the cells to zero pressure, though a cube keeps a shear stress of about 1 GPa, and aged them: it put a vacancy (neutral, and +2) or a proton at each O, or a hydride beside each metal atom, relaxed, undid that and relaxed again, and kept any form that was over 0.04 eV lower with no O–O or metal–metal bond. A wider search can still find lower ones. A sputtered or ALD film isn't made so, and its structure may differ.", "known_errors": "Against PySCF's r²SCAN with all electrons in 11 small molecules, the gradients at In, Ga and Zn were on average 10 to 12% too small with the usual potentials, and 2 to 4% with semicore ones, which free the next s and p shells. With either they were about 4% too small at O, and 3% too large at H. In four cells of amorphous InGaZnO₄, semicore potentials raised In's by 10%, Ga's by 9% and Zn's by 4%. No value here is corrected for that. In five defects' cells with the usual potentials, a cutoff of 600 eV or four k-points moved an element's in r²SCAN by under 1% on average. No larger cell was tried, and no second code has repeated a film.", "lab_check": "Against seven measured couplings of Zn, Ga and O in crystalline oxides and hydroxides, r²SCAN's median miss was 20%, which misses our bar of 15%, LAK's 20% and HSE06's 18%. r²SCAN's were 20 to 26% too small at three Ga, 43% at the one Zn, and up to 17% too large at three O. With semicore potentials, which we tried afterwards, its median miss was 18%. We found none at In or H, or in a film.", "series": "Quadrupole couplings: single H atoms in oxygen vacancies in amorphous In–Ga–Zn oxide (In:Ga:Zn = 2:3:1)", "cell": {"name": "cell 3, site 127", "atoms_with_no_defect": "In24 Ga36 Zn12 O102", "side_Å": 12.95, "film's_density_g/cm³": 5.81}, "charge": "+1", "hydrogen_is": "H on metal", "metals_about_the_vacant_site_in_the_perfect_film": "InGa2Zn", "atoms_within_4_Å_of_the_defect_or_described_below,_by_their_numbers_in_this_cell,_xyz_in_Å": "the vacant site: -0.48 -0.34 -0.17; H 173: 0.00 0.00 0.00; Ga 37: -0.46 1.35 0.85; Zn 67: -1.24 -1.37 1.54; O 158: -2.52 -1.05 0.09; In 4: 0.99 -1.55 -1.50; Ga 44: -2.25 -0.77 -1.69; O 87: -0.66 -1.06 -2.61; O 126: -0.85 0.36 2.39; O 75: 1.17 2.29 0.20; O 92: -2.06 1.82 -0.20; O 153: 2.09 0.22 -1.86; O 86: -0.25 -3.11 -0.66; Ga 29: 1.51 1.98 -1.64; O 166: -0.07 1.87 -2.55; O 74: 0.28 -2.45 2.07; O 103: 2.27 -2.40 -0.04; O 171: -2.67 0.78 -2.62; Ga 50: -1.73 2.42 -2.00; O 94: -0.89 3.04 1.75; Ga 24: 0.88 -3.63 0.74; O 72: 2.61 -0.67 2.62; Zn 62: 3.59 -1.27 1.00; O 143: -3.30 -2.19 -2.21; Ga 40: 1.30 -1.67 3.38", "about_this_form": ["The film doesn't go back once this defect is undone, so its changes include a lasting rearrangement."], "nuclei": [{"nucleus": "²H of atom 173", "is": "an H on metal", "neighbours_(and_how_many_O_each_metal_has)": "Ga at 1.66 Å (4 O), In at 2.38 Å (5 O); nearest O at 2.56 and 2.57 Å", "C_Q_MHz": {"r²SCAN": 0.061, "LAK": 0.063, "HSE06": 0.063}, "η": {"r²SCAN": 0.13, "LAK": 0.13, "HSE06": 0.13}}, {"nucleus": "¹⁷O of atom 158", "is": "the most changed O within 4 Å", "neighbours_(and_how_many_O_each_metal_has)": "Ga at 1.83 Å (4 O), Zn at 1.96 Å (4 O), In at 2.13 Å (6 O)", "from_the_defect_Å": 2.18, "in_the_perfect_film": "Ga at 1.88 Å (5 O), Ga at 1.88 Å (4 O), In at 2.21 Å (6 O)", "moved_from_there_Å": 1.28, "in_the_perfect_film_in_r²SCAN": {"C_Q_MHz": 3.81, "η": 0.5}, "C_Q_MHz": {"r²SCAN": 4.63, "LAK": 4.36, "HSE06": 4.78}, "η": {"r²SCAN": 0.82, "LAK": 0.83, "HSE06": 0.83}}, {"nucleus": "⁷¹Ga of atom 37", "is": "the nearest metal to an H on metal", "neighbours": "O at 1.88, 1.96, 1.97 and 1.98 Å; H at 1.66 Å; nearest metal Zn at 2.91 Å", "from_the_defect_Å": 1.66, "in_the_perfect_film": "O at 1.85, 1.91, 1.92, 1.96 and 2.02 Å; nearest metal Zn at 2.90 Å", "moved_from_there_Å": 0.07, "in_the_perfect_film_in_r²SCAN": {"C_Q_MHz": -11.8, "η": 0.74}, "C_Q_MHz": {"r²SCAN": 20.1, "LAK": 20.1, "HSE06": 20.7}, "η": {"r²SCAN": 0.77, "LAK": 0.77, "HSE06": 0.74}}], "other_atoms_within_4_Å": {"columns": "the atom (and its neighbours), its distance from the defect in Å, C_Q in MHz in the perfect film in r²SCAN, the same here in r²SCAN, LAK and HSE06, and η here in r²SCAN", "rows": ["Zn 67 (4 O) 2.13 21.8 21.4 21.8 21.8 0.63", "In 4 (5 O and 1 H, was 6 O) 2.33 224 337 335 354 0.44", "Ga 44 (4 O) 2.38 14.4 -16.7 -16.7 -17.4 0.38", "O 87 (In2Ga) 2.55 3.79 4.61 4.26 4.82 0.43", "O 126 (Ga2Zn) 2.56 -4.42 -4.27 -4.01 -4.47 0.99", "O 75 (Ga3) 2.57 6.05 5.93 5.49 6.15 0.49", "O 92 (Ga4) 2.67 2.67 4.78 4.63 4.84 0.48", "O 153 (InGa2) 2.81 5.75 5.71 5.25 5.97 0.44", "O 86 (In2Ga) 2.83 4.38 4.48 4.10 4.75 0.56", "Ga 29 (4 O) 2.98 12.7 -12.0 -12.0 -12.5 0.41", "O 166 (InGa2) 3.16 4.95 5.37 4.96 5.59 0.63", "O 74 (Ga2Zn) 3.17 4.87 5.28 4.96 5.45 0.44", "O 103 (InGaZn2) 3.31 -0.94 -1.44 -1.32 -1.57 0.40", "O 171 (Ga3, was InGa3) 3.48 3.25 3.89 3.70 4.01 0.75", "Ga 50 (5 O) 3.54 17.0 -7.1 -7.1 -7.4 0.66", "O 94 (Ga3) 3.62 4.16 5.01 4.71 5.19 0.38", "Ga 24 (5 O) 3.68 -11.5 12.2 12.1 12.6 0.86", "O 72 (InGaZn) 3.76 4.49 4.77 4.42 4.93 0.21", "Zn 62 (5 O) 3.94 20.7 20.1 20.7 20.2 0.46", "O 143 (InGa2, was In2Ga) 3.95 -2.14 -4.01 -3.77 -4.18 0.88", "Ga 40 (4 O) 3.99 10.1 13.7 13.8 14.3 0.30"]}, "run_times": ["r²SCAN ground state, with core levels and field gradients, in VASP, 2 runs (174 atoms): 694 to 784 s each on 16 vCPUs (AMD EPYC).", "LAK ground state, with core levels and field gradients, in VASP (174 atoms): 903 s on 16 vCPUs (Intel Xeon).", "HSE06 ground state, with core levels and field gradients, in VASP (174 atoms): 2,977 s on 16 vCPUs (AMD EPYC)."]}